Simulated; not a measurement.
{"formula": "Ba3Dy2P4S16", "space_group": "Pbcn", "property": "relaxed structure and ground state", "method": {"name": "AM05", "program": "VASP 6.6.1", "in_general": "The crystal is relaxed with density functional theory in VASP, a plane-wave PAW code, using AM05, a GGA functional, with spin. DFT starts from a learned potential's guess (PET-MAD or PET-OMat) where that lies near the starting structure, and from the starting structure too where the guess goes far. A few collinear magnetic orders are tried wherever a moment survives, and the relaxation keeps the starting symmetry unless such an order lowers it. All this is at 0 K, for perfectly ordered crystals, without zero-point energy, spin–orbit coupling, a Hubbard U or long-range dispersion forces. VASP gives the energies, forces and stresses, and our own optimiser moves the atoms and the cell, with the stress corrected for the finite cutoff.", "caveats": ["Holding 4f in the core can leave false steps in formation energy against La and Lu, which keep it in the valence. We haven't measured them in AM05. A frozen 4f shell overstates the lanthanides' contraction. In our r²SCAN tests against measured cells, insulators' volumes were typically 2% too large with Pr or Nd and 1 to 2% too small with Dy to Tm, against 0.5% too large with Y, La or Lu.", "Our PAW files hold the 4f electrons of Dy in the core, as those of a trivalent ion, so its 4f moments and levels are left out unless a method treats that shell by name."]}, "notes": ["Dy is calculated as trivalent, with its 4f electrons held in the core, so their moment and levels are left out.", "Holding 4f in the core can leave false steps in formation energy against La and Lu, which keep it in the valence. We haven't measured them in AM05. A frozen 4f shell overstates the lanthanides' contraction. In our r²SCAN tests against measured cells, insulators' volumes were typically 2% too large with Pr or Nd and 1 to 2% too small with Dy to Tm, against 0.5% too large with Y, La or Lu."], "structure": {"cell": {"a": 19.134, "b": 10.302, "c": 12.61}, "sites": [["Ba", "4c", 0, 0.1145, 0.25], ["Ba", "8d", 0.2268, 0.209, 0.6047], ["Dy", "8d", 0.073, 0.3739, 0.8871], ["P", "8d", 0.1024, 0.4957, 0.1397], ["P", "8d", 0.1312, 0.0653, 0.9505], ["S", "8d", 0.016, 0.3876, 0.0985], ["S", "8d", 0.0314, 0.1223, 0.914], ["S", "8d", 0.068, 0.3194, 0.6697], ["S", "8d", 0.1477, 0.0711, 0.1121], ["S", "8d", 0.15, 0.1133, 0.3918], ["S", "8d", 0.1519, 0.4344, 0.2706], ["S", "8d", 0.1677, 0.4939, 0.513], ["S", "8d", 0.1917, 0.2122, 0.8852]], "relaxed_in": "AM05", "starting_structure": "a measured one from the Crystallography Open Database", "before_relaxation": {"space_group": "Pbcn", "cell": {"a": 19.112, "b": 10.265, "c": 12.602}, "sites": [["Ba", "4c", 0, 0.1194, 0.25], ["Ba", "8d", 0.2277, 0.2107, 0.6114], ["Dy", "8d", 0.0734, 0.3718, 0.887], ["P", "8d", 0.1025, 0.495, 0.1398], ["P", "8d", 0.1312, 0.0615, 0.9513], ["S", "8d", 0.0157, 0.3867, 0.0996], ["S", "8d", 0.0315, 0.1185, 0.9146], ["S", "8d", 0.0692, 0.3189, 0.6683], ["S", "8d", 0.1469, 0.0691, 0.1131], ["S", "8d", 0.1502, 0.1175, 0.3944], ["S", "8d", 0.1525, 0.433, 0.2695], ["S", "8d", 0.1681, 0.4938, 0.514], ["S", "8d", 0.1925, 0.207, 0.8854]]}}, "values": {"volume_Å3_per_atom": 24.86, "density_g_per_cm3": 3.67, "band_gap_eV": 2.37, "least_direct_gap_eV": 2.37, "magnetic_order_without_4f_moments": "none"}, "measured": ["The calculation began from the structure of COD 4000670 (Klawitter et al., Chemistry of Materials, 2005, doi:10.1021/cm051860n)."], "notes_on_the_results": {"notes": ["Relaxed Ba₃Dy₂P₄S₁₆: space group Pbcn, 100 atoms in the primitive cell, 24.86 Å³ per atom, 3.67 g/cm³", "Neighbours: Ba1 has 8 S at 3.25 to 3.41 Å [distorted BaS₈ cube]. Ba2 has 9 S at 3.21 to 3.60 Å. Dy has 8 S at 2.73 to 3.00 Å. P1 and P2 have 4 S at 2.00 to 2.08 Å. S1 and S3 have 1 P at 2.05 to 2.06 Å, 2 Dy at 2.80 to 3.00 Å and 1 Ba at 3.35 to 3.41 Å. S2 and S6 have 1 P at 2.00 to 2.05 Å, 1 Dy at 2.73 to 2.89 Å and 1 Ba at 3.25 to 3.46 Å. S4 has 1 P at 2.06 Å and 3 Ba (1 at 3.26, 1 at 3.30 and 1 at 3.35 Å). S5 has 1 P at 2.02 Å and 2 Ba at 3.22 and 3.38 Å. S7 and S8 have 1 P at 2.03 to 2.08 Å, 1 Dy at 2.77 to 2.82 Å and 2 Ba at 3.21 to 3.60 Å. The shortest Ba–P distance is 3.89 Å.", "Elemental S couldn't be calculated in AM05, so there is no formation energy.", "Magnetism: no moments survive from a start with parallel spins. Dy's 4f moment is left out, since its 4f electrons are held in the core.", "Band gap (AM05): 2.37 eV, direct, at a point near k = (0, 0, 0.17). The conduction bands are as low at a point near k = (0.05, 0.18, 0.2), to within 0.01 eV. Here k is in the reciprocal axes of the conventional cell."]}, "run_times": {"this_calculation": ["The learned potential PET-OMat, first guess at the structure, which DFT may not use (100 atoms): 16 s on 4 vCPUs (AMD EPYC).", "VASP, AM05 single point, 2 runs (100 atoms): 23 min (4 k-points, spin-polarised, light settings) and 38 min (12 k-points) on 32 vCPUs (AMD EPYC).", "The learned potential PET-OMat, finite-difference Hessian to precondition DFT's relaxation (100 atoms): 28 s on 4 vCPUs (AMD EPYC).", "VASP, AM05 relaxation (100 atoms, 4 k-points, 3 steps): 44 min on 32 vCPUs (AMD EPYC).", "VASP, AM05 single point with band energies (100 atoms, 4 k-points, bands at 73 k-points): 3.5 h on 32 vCPUs (AMD EPYC).", "Together these used 169 vCPU-hours."]}}